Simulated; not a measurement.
{"material": "amorphous B₅₁Al₂₁Si₁₆Ca₁₂ oxide", "family": "silicate glasses and oxynitrides", "design": {"base": "B", "second": "Ca", "second_percent": 12, "third": "Al", "third_percent": 21, "fourth": "Si", "fourth_percent": 16, "nitrogen": 0}, "nominal_atomic_percent": {"Al": 8.33, "B": 20.24, "Ca": 4.76, "O": 60.32, "Si": 6.35}, "method": "One cell of this glass, which learned potentials quenched from the melt and DFT then relaxed. One cell's values scatter about the glass's. Springs kept the hot anions from pairing. So fast a quench leaves more disorder than a real glass has, and the composition may really crystallise or unmix. VASP then calculated the cells in r²SCAN+rVV10 at one k-point, without spin. A cell counts as relaxed if no force is over 0.15 eV/Å. A learned potential proposes how the ions follow a strain or a field, and directions in which it slides are pinned. That can leave one cell's modulus a fifth too high. The moduli are Voigt's averages, an upper bound. Neighbours are counted within 1.32 times the cation's usual distance to its three nearest anions, and their means are over the cations. The mean bond length averages each kind of bond's median. The formation energy is from the elements' crystals and molecules, whose runs had their own cutoff and k-meshes, with no correction. The electrons' responses are plain r²SCAN's. The spectrum is of independent electrons on a finer mesh, with the empty bands raised by HSE06's shift. Tauc's line is fitted where α is 30,000 to 200,000 per cm, and no gap is given where it ends well below the cells' lowest transitions. The index is at 633 nm, from ε∞ in a finite field, with that spectrum's dispersion.", "check_against_measurements": {"summary": "Against measurements on dense films and bulk glasses of oxides and oxynitrides, this method's mean error, and its root-mean-square error in a change, were: density 1% low and 5% (45 cases); Young's modulus 18% low and 21% (29 cases); index 1% high and 3% (34 cases); dielectric constant κ 3% low and 37% (76 cases); Tauc gap 13% low and 23% (31 cases, and 1 with no value). Over amorphous materials of all sorts, they were 1% high and 2% for 50 bond lengths, and 1% high and 13% for 53 coordination numbers. No formation energy or thermal conductivity was compared.", "properties": {"density": {"bar": "met", "least_change_taken_as_resolved": "12%"}, "Young's modulus": {"bar": "missed, with an error in a change of 21% (23% among films), against a bar of 11% and 64% for predicting no change", "least_change_taken_as_resolved": "26%"}, "refractive index": {"bar": "missed, with an error in a change of 4.1% among films, against a bar of 3.5% and 19% for predicting no change", "least_change_taken_as_resolved": "7%"}, "dielectric constant κ": {"bar": "missed, with an error in a change of 37% (45% among films), against a bar of 15% and 90% for predicting no change", "least_change_taken_as_resolved": "57%"}, "Tauc gap": {"bar": "missed, with an error in a change of 23%, against a bar of 9% and 39% for predicting no change", "least_change_taken_as_resolved": "26%"}, "mean bond length": {"bar": "missed, with an error in a change of 2.7% among films, against a bar of 2% and 22% for predicting no change", "least_change_taken_as_resolved": "4%"}, "mean coordination number": {"bar": "missed, with an error in a change of 13% (15% among films), against a bar of 10% and 69% for predicting no change", "least_change_taken_as_resolved": "17%"}}}, "atoms_in_the_cell": {"Al": 8, "B": 20, "Ca": 5, "O": 61, "Si": 7}, "density_g_per_cm3": 2.313, "youngs_modulus_gpa": 46.734, "mean_coordination": 3.9, "mean_bond_length_angstrom": 1.735, "formation_energy_ev_per_atom": -2.839, "bulk_modulus_gpa": 33.202, "shear_modulus_gpa": 18.466, "failures": [], "structure_from_the_learned_potential": {"cubic_cell_side_angstrom": 10.898, "positions_angstrom": {"Al": [[1.795, 8.169, 4.138], [4.366, 8.001, 3.457], [0.771, 1.209, 3.29], [3.395, 2.125, 8.213], [3.461, 8.21, 0.218], [5.359, 2.28, 0.197], [3.789, 6.42, 6.072], [0.94, 3.577, 1.435]], "B": [[9.006, 8.487, 9.964], [9.025, 2.51, 5.821], [4.045, 5.827, 10.364], [8.912, 0.902, 4.035], [8.347, 7.188, 3.02], [10.113, 3.481, 7.787], [4.591, 3.719, 5.034], [5.542, 2.84, 8.179], [9.133, 6.086, 10.767], [6.413, 6.172, 2.841], [8.627, 9.436, 3.653], [2.626, 10.489, 2.748], [4.758, 10.452, 10.442], [2.478, 4.12, 10.128], [2.065, 7.553, 8.129], [7.23, 4.436, 10.844], [4.983, 6.412, 1.584], [10.516, 9.408, 5.423], [3.194, 1.889, 2.123], [6.938, 4.836, 8.518]], "Ca": [[6.598, 7.713, 8.694], [6.733, 5.16, 5.677], [8.268, 10.742, 7.492], [1.081, 10.393, 0.064], [1.194, 0.11, 7.03]], "O": [[8.519, 4.918, 0.187], [0.307, 2.221, 0.454], [1.795, 4.525, 0.286], [1.429, 1.225, 4.905], [1.285, 10.663, 2.401], [1.034, 7.149, 2.993], [1.717, 8.042, 0.316], [0.109, 4.607, 2.513], [5.061, 9.732, 9.217], [5.078, 6.18, 3.183], [2.514, 8.874, 8.403], [9.45, 6.738, 2.429], [3.586, 9.968, 0.13], [1.019, 3.809, 5.089], [6.457, 6.335, 1.494], [8.467, 7.208, 10.262], [3.971, 2.52, 1.255], [3.445, 4.884, 9.549], [2.556, 6.763, 7.206], [4.404, 7.757, 1.644], [8.259, 9.328, 9.29], [9.971, 1.402, 3.373], [5.806, 3.562, 4.55], [1.891, 2.401, 2.453], [0.957, 9.079, 5.358], [5.318, 7.227, 6.512], [10.089, 10.134, 6.463], [9.203, 3.659, 5.119], [4.332, 9.652, 6.624], [2.162, 2.864, 9.519], [4.314, 5.51, 0.766], [8.216, 10.718, 3.576], [0.488, 0.771, 9.17], [4.323, 4.805, 5.896], [3.494, 2.903, 4.709], [0.988, 7.119, 8.87], [6.533, 5.11, 9.816], [2.967, 9.266, 3.244], [9.438, 2.42, 7.147], [10.456, 4.614, 7.122], [7.953, 8.487, 2.941], [10.415, 5.934, 4.723], [6.714, 3.545, 7.998], [3.215, 7.275, 4.643], [6.93, 9.206, 6.763], [4.848, 2.31, 7.173], [10.507, 6.171, 10.878], [2.097, 2.389, 7.026], [10.341, 8.724, 10.353], [4.208, 7.124, 9.924], [3.149, 0.389, 8.374], [3.497, 0.628, 2.631], [5.554, 8.824, 4.397], [8.49, 1.387, 5.28], [7.482, 6.278, 3.686], [9.725, 9.011, 4.357], [5.526, 0.532, 10.881], [10.45, 3.319, 9.079], [7.448, 5.775, 7.741], [6.754, 3.303, 0.479], [4.861, 2.641, 9.396]], "Si": [[2.098, 2.633, 5.436], [0.551, 2.246, 9.764], [0.492, 7.427, 10.367], [5.607, 8.774, 5.993], [10.776, 6.068, 3.101], [10.552, 4.545, 5.494], [3.824, 9.857, 8.13]]}}, "structure_relaxed_by_dft": {"cubic_cell_side_angstrom": 10.903, "positions_angstrom": {"Al": [[1.793, 8.182, 4.129], [4.365, 8.011, 3.461], [0.768, 1.211, 3.285], [3.397, 2.116, 8.221], [3.469, 8.211, 0.231], [5.35, 2.289, 0.201], [3.791, 6.418, 6.065], [0.94, 3.585, 1.432]], "B": [[9.01, 8.496, 9.976], [9.022, 2.528, 5.818], [4.054, 5.828, 10.37], [8.899, 0.906, 4.038], [8.34, 7.182, 3.021], [10.128, 3.494, 7.787], [4.617, 3.709, 5.029], [5.541, 2.849, 8.173], [9.126, 6.097, 10.79], [6.411, 6.146, 2.851], [8.609, 9.431, 3.662], [2.644, 10.501, 2.748], [4.75, 10.459, 10.457], [2.486, 4.116, 10.126], [2.067, 7.542, 8.127], [7.218, 4.448, 10.862], [4.98, 6.399, 1.6], [10.51, 9.414, 5.426], [3.191, 1.902, 2.126], [6.943, 4.858, 8.521]], "Ca": [[6.617, 7.722, 8.703], [6.729, 5.167, 5.689], [8.269, 10.743, 7.497], [1.069, 10.381, 0.064], [1.198, 0.105, 7.022]], "O": [[8.51, 4.925, 0.197], [0.311, 2.229, 0.452], [1.794, 4.524, 0.273], [1.433, 1.227, 4.898], [1.299, 10.675, 2.393], [1.024, 7.183, 2.97], [1.73, 8.025, 0.31], [0.126, 4.62, 2.514], [5.056, 9.722, 9.234], [5.072, 6.172, 3.193], [2.509, 8.87, 8.401], [9.44, 6.722, 2.426], [3.578, 9.969, 0.141], [1.029, 3.815, 5.097], [6.457, 6.306, 1.501], [8.455, 7.23, 10.311], [3.956, 2.526, 1.241], [3.46, 4.882, 9.549], [2.566, 6.755, 7.203], [4.417, 7.758, 1.654], [8.271, 9.336, 9.287], [9.976, 1.389, 3.393], [5.836, 3.555, 4.554], [1.885, 2.411, 2.459], [0.953, 9.093, 5.347], [5.321, 7.222, 6.506], [10.093, 10.153, 6.467], [9.214, 3.678, 5.111], [4.34, 9.643, 6.635], [2.173, 2.853, 9.52], [4.302, 5.508, 0.774], [8.205, 10.717, 3.594], [0.503, 0.765, 9.172], [4.335, 4.808, 5.884], [3.505, 2.903, 4.705], [0.994, 7.105, 8.874], [6.526, 5.124, 9.82], [2.978, 9.273, 3.246], [9.443, 2.435, 7.144], [10.465, 4.63, 7.119], [7.947, 8.48, 2.94], [10.445, 5.955, 4.723], [6.703, 3.576, 7.979], [3.208, 7.277, 4.637], [6.941, 9.204, 6.768], [4.846, 2.311, 7.168], [10.504, 6.17, 10.883], [2.11, 2.385, 7.026], [10.357, 8.72, 10.349], [4.221, 7.13, 9.938], [3.158, 0.381, 8.384], [3.506, 0.644, 2.647], [5.559, 8.825, 4.4], [8.471, 1.41, 5.279], [7.476, 6.273, 3.698], [9.701, 9.0, 4.379], [5.516, 0.544, 10.88], [10.478, 3.321, 9.075], [7.471, 5.795, 7.751], [6.735, 3.317, 0.49], [4.868, 2.641, 9.397]], "Si": [[2.108, 2.633, 5.435], [0.564, 2.242, 9.767], [0.498, 7.414, 10.37], [5.617, 8.773, 5.997], [10.785, 6.082, 3.093], [10.568, 4.561, 5.491], [3.823, 9.848, 8.14]]}}, "run_times": ["melt and quench on the learned potential PET-MAD-S 1.6 (with VASP's single points, to correct its pressure), 6 runs (98 to 103 atoms): 4,577 to 7,759 s each on 4 vCPUs (AMD EPYC, Intel Xeon).", "r²SCAN+rVV10 relaxation in VASP, 6 runs (98 to 103 atoms): 282 to 1,179 s each on 16 vCPUs (AMD EPYC, Intel Xeon).", "r²SCAN response to a field in VASP, 4 runs (98 to 103 atoms): 940 to 2,148 s each on 16 vCPUs (AMD EPYC, Intel Xeon).", "r²SCAN+rVV10 force constants in VASP, 4 runs (98 to 103 atoms): 465 to 1,528 s each on 16 vCPUs (AMD EPYC, Intel Xeon).", "r²SCAN+rVV10 elastic constants in VASP, 6 runs (98 to 103 atoms): 704 to 1,149 s each on 16 vCPUs (AMD EPYC).", "HSE06 levels in VASP, 4 runs (98 to 103 atoms): 105 to 154 s each on 16 vCPUs (AMD EPYC).", "r²SCAN optical spectrum in VASP, 4 runs (98 to 103 atoms): 404 to 618 s each on 16 vCPUs (AMD EPYC, Intel Xeon).", "r²SCAN response to a field in VASP (again, by damped steps, as the Born charges had missed their sum rule) (103 atoms): 1,885 s on 16 vCPUs (AMD EPYC)."]}